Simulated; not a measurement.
{"formula": "W2CoB2", "space_group": "Immm", "property": "Raman spectrum", "method": {"name": "harmonic modes at Γ, from force constants by perturbation theory in r²SCAN", "program": "The DFT code, with our own scripts for the modes and their symmetries", "known_error": "In our tests on 8 metals, half of 23 measured Raman lines were met within 2.1%, but three were 13 to 15% off."}, "notes": ["Only a few kinds of bond are examined in naming a mode's motion, so it may also stretch others.", "The lines' areas aren't calculated.", "The k-points can move a metal's low modes far: in our tests a denser mesh raised one by half in one metal, and made a large imaginary one real in another.", "The values leave out spin–orbit coupling."], "caution": "Some of these results are doubtful; see the notes after them.", "structure": {"cell": {"a": 3.167, "b": 4.54, "c": 7.067}, "sites": [["W", "4i", 0, 0, 0.2988], ["Co", "2b", 0, 0.5, 0.5], ["B", "4g", 0, 0.2931, 0]], "relaxed_in": "r²SCAN", "starting_structure": "a measured one from the Crystallography Open Database"}, "values": {"lines_allowed_by_symmetry": 6, "strongest_line_cm-1": null, "strongest_line_percent_of_area": null, "strongest_line_efficiency_1e-9_per_cm_per_sr": null, "total_efficiency_1e-9_per_cm_per_sr": null, "lines": [{"frequency_cm-1": 169, "symmetry": "B2g", "kinetic_energy_and_motion": "W 100%"}, {"frequency_cm-1": 174, "symmetry": "B3g", "kinetic_energy_and_motion": "W 99%"}, {"frequency_cm-1": 203, "symmetry": "Ag", "kinetic_energy_and_motion": "W 100%"}, {"frequency_cm-1": 515, "symmetry": "B3g", "kinetic_energy_and_motion": "B 99%"}, {"frequency_cm-1": 623, "symmetry": "Ag", "kinetic_energy_and_motion": "B 100%; stretches B–B"}, {"frequency_cm-1": 652, "symmetry": "B1g", "kinetic_energy_and_motion": "B 100%"}], "optical_modes_by_where_symmetry_allows_them": {"Raman": "2Ag + B1g + B2g + 2B3g", "infrared": "2B1u + 2B2u + 2B3u"}}, "ground_state": {"method": "r²SCAN", "program": "dft", "energy_above_hull_meV_per_atom": 0, "magnetic_order": "none"}, "notes_on_the_results": {"notes": ["In r²SCAN the crystal has no gap, so any laser would be in resonance.", "A separate calculation of its harmonic spectrum, by frozen waves, found no imaginary mode at its own wavevectors."]}, "run_times": {"this_property": ["r²SCAN DFPT Γ-point phonons with their ground state (5 atoms, 1,728 k-points): 2.8 min on 16 vCPUs (AMD EPYC)."]}}